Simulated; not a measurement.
{"formula": "CaZrGeO5", "space_group": "P-1", "property": "point defect", "of": {"defect": "interstitial H"}, "method": {"name": "HSE06 supercell at one k-point, with the atoms held where r²SCAN left them after a search in PBEsol, and corrected for its size", "program": "VASP 6.6.1, with our DFT code for the band gap and the permittivities, and pydefect 0.10.1 for the correction", "known_error": "Hydrogen's levels were 0.09 eV from measured ones on average in eight semiconductors, though in wide gaps it came out deep where a shallow state is also seen."}, "notes": ["Charges from +1 to −1 were calculated, in a supercell of 80 atoms whose images lie 10.5 Å apart. There, at one mean-value k-point, away from Γ, VASP relaxed eleven defect structures with PBEsol, and then, with r²SCAN, the best at each charge that the defect held. A relaxation stops, often at its first step in the second functional, once it is predicted to gain under 4 meV more in the first or 8 meV in the second, and that gain is counted. One that runs out of steps may have up to 50 meV left. The size correction (after Kumagai and Oba) uses a static permittivity of 13 to 20 by axis.", "Only its likeliest places were calculated, so a lower one may have been missed. Only the nearest neighbours are listed, so longer bonds may be left out.", "The remaining notes are on the crystal's structure and ground state.", "The gap in r²SCAN is typically 20 to 30% too narrow, by our tests."], "caution": "Some of these results are doubtful; see the notes after them.", "structure": {"cell": {"a": 5.579, "b": 5.79, "c": 7.469, "alpha": 104.42, "beta": 101.78, "gamma": 107.29}, "sites": [["Ca", "2i", 0.3462, 0.6811, 0.2052], ["Zr", "1a", 0, 0, 0], ["Zr", "1b", 0, 0, 0.5], ["Ge", "2i", 0.3148, 0.6747, 0.7508], ["O", "2i", 0.0734, 0.6627, 0.8728], ["O", "2i", 0.1028, 0.9303, 0.2509], ["O", "2i", 0.2829, 0.3748, 0.6045], ["O", "2i", 0.3112, 0.891, 0.6251], ["O", "2i", 0.3975, 0.2459, 0.0567]], "relaxed_in": "r²SCAN", "starting_structure": "a calculated one from the Materials Project"}, "values": {"host_band_gap_eV": 5.67, "stable_charges": [1, -1], "transition_levels": [{"charges": "+1/-1", "above_valence_band_eV": 4.44, "below_conduction_band_eV": 1.22}]}, "ground_state": {"method": "r²SCAN", "program": "our DFT code", "energy_above_hull_meV_per_atom": 10, "magnetic_order": "none"}, "notes_on_the_results": {"notes": ["VASP then ran HSE06 on four of the defect's structures and on the perfect cell, with the atoms held. Those are the states that were stable in r²SCAN or might become so, and the hybrid hasn't tested any other charge. The valence-band top is the perfect cell's highest level, moved by r²SCAN's step from its k-point to the true top, and the gap of 5.7 eV is HSE06's by our DFT code.", "As the Fermi level rises through the gap, the defect's charge goes from +1 to −1. (+1/−1) lies 4.44 eV above the valence-band top and 1.22 eV below the conduction-band bottom. It takes more than one electron at once (negative U), and there the charge 0 lies 1.12 eV higher.", "Counting from the valence-band top, the study from r²SCAN's energies, in the same gap, has (+1/−1) at 4.32 eV.", "At a charge of +1, it has 1 O at 1.01 Å. At a charge of −1, it has 1 Ge at 1.58 Å and 1 Ca at 2.20 Å.", "HSE06 often makes so wide a gap too narrow, by a few tenths of an eV or, in the widest, by over 2 eV, so levels may lie further from one edge or both than is given, and one just inside the true gap may be missed."]}, "run_times": {"this_property": ["Our DFT code, r²SCAN single point (16 atoms, 48 k-points): 13 s on 4 vCPUs (AMD EPYC).", "Our DFT code, HSE06 single point with band energies (16 atoms, 36 k-points, bands at 2 k-points): 76 s on 16 vCPUs (AMD EPYC).", "Our DFT code, r²SCAN single point with band energies (16 atoms, 120 k-points, bands at 4 k-points): 9 s on 16 vCPUs (AMD EPYC).", "Our DFT code, r²SCAN DFPT Γ-point phonons, permittivity and Born charges with their ground state (16 atoms, 48 k-points, further k-points of its own for the field's response): 41 s on 16 vCPUs (AMD EPYC).", "pydefect, finite-size charge corrections, 20 runs: 2 to 3 s each on 4 vCPUs, summing to 50 s.", "Its runs, timed or not, include those on the perfect crystal, and the semilocal search for the defect's structures."]}}